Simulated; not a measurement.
{"formula": "Pd5InBi", "space_group": "P4/mmm", "property": "Bader charges", "method": {"name": "r²SCAN, with Bader's analysis of the density", "program": "our DFT code", "known_error": "In our tests on over 100 crystals, our DFT code's and VASP's mean charges of an element differed by 0.01 e in the median, and by about 0.3 e at most, in perchlorates, where our DFT code's match a calculation with all the electrons."}, "notes": ["A Bader charge is not an oxidation state: in a salt it's usually smaller, and in an alloy it also counts how the atoms share the space.", "Our own script averages the atoms' charges, and gives any maximum of the density on a bond between two like atoms of a non-metal or metalloid to those atoms.", "Electrons between the atoms, as in an electride, count as an atom's unless the density has a maximum there.", "The values leave out spin–orbit coupling."], "structure": {"cell": {"a": 4.044, "c": 7.67}, "sites": [["Pd", "1a", 0, 0, 0], ["Pd", "4i", 0, 0.5, 0.2549], ["In", "1c", 0.5, 0.5, 0], ["Bi", "1b", 0, 0, 0.5]], "relaxed_in": "r²SCAN", "starting_structure": "a calculated one from the Alexandria database"}, "values": {"mean_charges_e": {"Pd": -0.27, "In": 0.85, "Bi": 0.51}, "mean_basin_volumes_Å3": {"Pd": 17.8, "In": 14.6, "Bi": 22.0}}, "ground_state": {"method": "r²SCAN", "program": "our DFT code", "energy_above_hull_meV_per_atom": 14, "magnetic_order": "none"}, "run_times": {"this_property": ["Our DFT code, r²SCAN single point with Bader charges (7 atoms, 720 k-points): 22 s on 4 vCPUs (AMD EPYC)."]}}